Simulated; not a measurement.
{"formula": "Sr2(CN2)Cl2", "space_group": "C2/m", "property": "quasiparticle band gap", "method": {"name": "G₀W₀ from r²SCAN, without phonons or spin–orbit coupling, but for the values that name the coupling", "program": "dft", "known_error": "In our tests on 44 semiconductors without heavy atoms, none an oxide, G₀W₀ from r²SCAN missed the measured band gap by 0.15 eV on average, and was more often too wide."}, "notes": ["For the gap with spin–orbit coupling, each band edge is moved as the coupling moves it in r²SCAN.", "Excitons absorb light below this gap: in our calculations on halides by 0.1 eV in a network with a narrow gap, as in PbI₂, and by 0.5 to 2.3 eV where the gap is wide or the complexes are separate, as in NaCl, LiF and Cs₂TiBr₆.", "The DFT code gives the quasiparticle levels, and our own scripts extrapolate them in plane waves and k-points and interpolate them onto a denser mesh of k-points.", "Coordinates of k are in the reciprocal axes of the conventional cell."], "values": {"band_gap_eV": 6.58, "gap_type": "indirect", "valence_top_at": "zone-boundary point k = (1, 0, 0)", "conduction_bottom_at": "Γ", "least_direct_gap_eV": 7.02, "least_direct_gap_at": "Γ", "numerical_error_eV": 0.08, "quasiparticle_weight_at_valence_top": 0.8, "quasiparticle_weight_at_conduction_bottom": 0.86, "gap_between_the_same_states_in_r²SCAN_eV": 4.76, "gap_between_the_same_states_with_bare_exchange_eV": 11.9, "band_gap_with_spin_orbit_eV": 6.57, "least_direct_gap_with_spin_orbit_eV": 7.01}, "structure": {"cell": {"a": 9.655, "b": 4.267, "c": 7.275, "beta": 97.98}, "sites": [["Sr", "4i", 0.3179, 0, 0.2284], ["C", "2a", 0, 0, 0], ["N", "4i", 0.1151, 0, 0.946], ["Cl", "4i", 0.37, 0, 0.6488]], "relaxed_in": "r²SCAN", "starting_structure": "a measured one from the Crystallography Open Database"}, "ground_state": {"method": "r²SCAN", "program": "dft", "energy_above_hull_meV_per_atom": 0, "band_gap_eV": 4.76, "magnetic_order": "none"}, "notes_on_the_results": {"notes": ["On 48 k-points, with the screening and the empty bands cut off at 100 eV, G₀W₀'s gap is an unconverged 6.12 eV. Extrapolating the mesh, from 24 and 48 points, changes that by 0.00 eV. Extrapolating the basis, by runs with harder PAW files and cutoffs of up to 260 eV on a coarser mesh, and by a remainder that is fitted to higher cutoffs in small cells, changes it by +0.46 eV. The numerical error is about ±0.08 eV, mostly from the basis.", "Spin–orbit coupling changes r²SCAN's gap by under 0.02 eV."]}, "run_times": {"this_property": ["G₀W₀@r²SCAN quasiparticle energies with their ground state, 6 runs (7 atoms): from 16 s (4 k-points, 361 bands, 100 eV screening cutoff) to 44 s (4 k-points, 1,437 bands, 260 eV screening cutoff) on 4 vCPUs (Intel Xeon), summing to 2.9 min.", "r²SCAN single point with band energies, 2 runs (7 atoms, 72 k-points): 5 s (bands at 13 k-points) and 8 s (bands at 1 k-point) on 4 vCPUs (Intel Xeon).", "r²SCAN+SOC single point with band energies (7 atoms, 72 k-points, with a search for the band edges over many further k-points): 11 s on 16 vCPUs (Intel Xeon).", "Together these used 15 vCPU-minutes."]}}